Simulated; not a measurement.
{"formula": "MgCd7Te8", "space_group": "F-43m", "property": "core-level shift in X-ray photoemission", "of": {"line": "Te 3d", "reference": "NiTe₂, in space group 164"}, "method": {"name": "r²SCAN without spin–orbit coupling, with a core electron taken out of one atom in a supercell of 64 atoms, and the valence electrons relaxed (ΔSCF). Our own script subtracts the reference crystal's result", "program": "VASP 6.6.1, with our DFT code and pydefect 0.10.1 for a charged supercell's images", "known_error": "In our tests on 31 lines of mostly covalent crystals with a gap and no oxygen or halogen, it missed the measured shifts by 0.3 eV on average, usually too high, and by about 0.9 in diamond, AlN and ZnS, while in ionic oxides most shifts were about 1 eV too high."}, "notes": ["The hole leaves the supercell charged. The screening part includes a correction of +0.22 eV for its periodic images, with the electrons' permittivity of 7.1 that our DFT code gives in r²SCAN.", "Counted from the valence band's top, as the known error's measurements of such crystals are too, a shift tells as much of that top as of the atom's charge. Counted from the Fermi level, as most spectra are, the line would lie higher by up to that top's real distance from the conduction band. The top is r²SCAN's, whose error differs between kinds of state, so a small shift between two crystals with unlike tops may be the functional's.", "If the valence band's top is mainly of the p states of Te, spin–orbit coupling would raise it, and the shift with it, by tenths of an eV.", "The sites of Te are numbered as the structure lists them, and a value without a site is the mean over its atoms.", "A positive shift is a higher binding energy than the reference's. The initial-state part is from the level's depth in the ground state, and the screening part is positive where the hole is screened less well than in the reference. Satellites, vibrations and surfaces are left out.", "The level's depth is from the crystal's own cell, and the screening part from two runs of the supercell with the same settings, with the hole and without. There the hole's atom is a species of its own, and the others may have softer PAW files.", "The reference was calculated at its measured structure.", "The remaining notes are on the crystal's structure and ground state.", "The gap in r²SCAN+rVV10 is typically 20 to 30% too narrow, by our tests.", "With spin–orbit coupling a gap in r²SCAN+rVV10 is usually too narrow, so it needn't be nearer the real one than the gap without."], "caution": "The crystal's structure or ground state is in some doubt; see the notes after the results.", "values": {"binding_energy_from_the_valence_band_top_eV": 571.96, "binding_energy_shift_eV": -0.66, "initial_state_part_eV": -1.64, "screening_part_eV": 0.98, "binding_energy_from_the_valence_band_top_by_site_eV": {"Te1": 571.96, "Te2": 571.95}, "binding_energy_shift_by_site_eV": {"Te1": -0.66, "Te2": -0.67}, "initial_state_part_by_site_eV": {"Te1": -1.68, "Te2": -1.6}, "screening_part_by_site_eV": {"Te1": 1.02, "Te2": 0.93}, "counted_from": "the valence band's top", "reference_counted_from": "the Fermi level"}, "structure": {"cell": {"a": 13.013}, "sites": [["Mg", "4a", 0, 0, 0], ["Cd", "4b", 0.5, 0.5, 0.5], ["Cd", "24g", 0.0007, 0.25, 0.25], ["Te", "16e", 0.1236, 0.1236, 0.1236], ["Te", "16e", 0.625, 0.625, 0.625]], "relaxed_in": "r²SCAN+rVV10", "starting_structure": "an ordered model of a disordered alloy, made by putting other elements into a structure from the Materials Project or the Crystallography Open Database and relaxing it with the learned potential PET-OMat"}, "ground_state": {"method": "r²SCAN+rVV10", "program": "our DFT code", "energy_above_hull_meV_per_atom": 1, "magnetic_order": "none"}, "notes_on_the_results": {"notes": ["The remaining notes are on the crystal's structure and ground state.", "The ground state's band edges weren't searched for again with spin–orbit coupling, so its gap with that may be too wide."]}, "run_times": {"this_property": ["Our DFT code, r²SCAN DFPT permittivity and Born charges with their ground state (16 atoms, 4×4×4 k-mesh, further k-points of its own for the field's response): 46 s on 16 vCPUs (AMD EPYC).", "pydefect, image-charge correction: 2 s on 4 vCPUs (AMD EPYC).", "Its runs, timed or not, include those on its reference."]}}